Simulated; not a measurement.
{"fragment": "SiH2CH3", "formula": "SiCH5", "covered_by": "N(CH3)2*, 6 in the cell, or 3.9 a nm²", "face": "NbSi₂(10-12)", "about": "Part of a network of reactions for the thermal atomic layer deposition of NbSi2 on itself. The slab was cut from the crystal at rev-vdW-DF2's lattice (a = 4.810, c = 6.607 Å), and is 7.6 Å thick, with its lowest 52% of atoms held and Si outermost. In rev-vdW-DF2 it had the lowest surface energy, by only 1 to 3%, of 24 endings of 6 low-index faces that aren't polar, each in its smallest cell, at chemical potentials midway between those of the film's equilibria with its two neighbouring solids. In rev-vdW-DF2's tests of this slab with Cl, CO and an adatom, a finer k-mesh than the energies' moved an energy of adsorption by up to 0.006 eV (0.5%), a wider cell (where the site was the same) by 0.01 eV (1.0%), and more held layers by 0.03 eV (2.5%), where the percentages are of those energies' mean size.", "method": "Plane-wave PAW DFT in our DFT code. rev-vdW-DF2 made the structures and vibrations, from starts that learned potentials proposed, and r²SCAN+rVV10, optB88-vdW and RPBE are single points on those structures. optB88-vdW is close kin to rev-vdW-DF2, so their agreement shows little. RPBE has no dispersion, so it binds large fragments too weakly, to the slab and to each other. A star marks what is adsorbed. Energies are electronic, with no zero-point energy unless they say so. PET-MAD ran with D3 dispersion. The slab is Nb27Si60, with its lowest 45 atoms held, in a cell of 1.53 nm² by 25 Å, with a dipole correction. Its k-mesh is 2×2 shifted for structures and 3×3 shifted for energies, which are extrapolated from a Gaussian smearing of 0.2 eV. Each energy had a search for lower electronic states. rev-vdW-DF2's also tested for a magnet, and the other methods have spin only where it found one. In a bond or a structure the slab's atoms are marked (s) and the layer's (l), and z is from the slab's highest atom under the layer alone. Atoms count as bonded within 1.22 times the sum of their covalent radii plus 0.1 Å, and hollows of different stacking aren't told apart. Wavenumbers are with the slab held still, so by the reduced mass the stretch of a bond to one of its atoms is too low, by up to about half where that atom is much the lighter. The layer is held still too, so the stretch of a heavy atom's bond to one of its light atoms can be several times too low. The layer's copies are spectators, and whatever the equation names is added to them. Every structure has that same count, which stay whole on the slab but are arranged anew, and its energy is taken against the layer alone, as its own search arranged it, which needn't be the lowest way. What is added can squeeze the spectators into the rest of a small cell, which can cost more than on a wide face at this coverage. Only a metal atom that is added, bare or in a complex, may bond to spectators, and not if one of its ligands is their like. Any other bond to one counts as another species, and so as another step. Whether such a layer would form, or last at a process's temperature, isn't tested here.", "the_layer_alone_in_rev-vdW-DF2": {"copies_by_their_bonds": {"N to 1 Nb and 1 Si": 3, "N to 1 Si": 3}}, "known_errors": ["Against 9 binding energies of H, O and small molecules on Ru, Rh and Ir, derived from measurements, the mean absolute error was 0.33 eV (29% of the mean size) in rev-vdW-DF2, 0.49 (43%) in r²SCAN+rVV10, 0.33 (29%) in optB88-vdW and 0.29 (25%) in RPBE. In rev-vdW-DF2, all of them were too strong. RPBE's error is mostly that of NH₃ and two alkanes, which it binds too weakly or not at all. In rev-vdW-DF2, 7 differences between them of over 0.2 eV (0.61 on average) were 25% off, and 100% had the right sign. So rev-vdW-DF2 missed our pass mark (0.2 eV and 25%, with differences under 50% off and 85% right in sign). Trends between faces are barely tested. No measured case had a halogen, a precursor or a large ligand, or was on Mo or a compound.", "That check is of clean faces. Among spectators only two values were checked, water's binding among O on Ru and CO's barrier to burning among O on Rh (with 0.44 of a layer, against the measured 0.5), and the mean absolute error was 0.18 eV (20% of the mean size) in rev-vdW-DF2, 0.33 (37%) in r²SCAN+rVV10, 0.18 (21%) in optB88-vdW and 0.27 (30%) in RPBE. These are too few for a pass.", "A lower arrangement may exist. A fragment that is no step's reactant has seldom had such a start.", "Of 161 random states and tops on covered faces, a search twice as long from another seed found one lower by over 0.1 eV for 29 (18%), by 1.12 eV at most, and only a higher one for 25. It found one for 1 of the 2 that had none.", "In 14 random cases with no spin in the narrower cells, VASP's r²SCAN+rVV10 gave the saddles' heights over their two ends within 0.008 eV of this program's on average (1.0% of their mean size), and 0.04 eV at worst."], "search": "The learned potential PET-MAD relaxed 62 starts, and then 64 changes to the lowest. Some were set aside, as it bonded to a spectator (2 starts); it broke up (2 starts); one of the slab's atoms left its site (1 start). Another learned potential relaxed the lowest again. DFT relaxed 5 of the proposed structures.", "reaction": "CH4(g) + SiH4(g) → SiH2CH3* + 1.5 H2(g)", "its_energy_eV": {"covered": {"rev-vdW-DF2": -0.36, "r²SCAN+rVV10": -0.44, "optB88-vdW": -0.17, "RPBE": 0.87, "range": "1.31 eV, 285% of their mean size (0.27 eV without RPBE)", "signs": "differ, but only by RPBE's"}, "clean": {"rev-vdW-DF2": -0.85, "r²SCAN+rVV10": -0.88, "optB88-vdW": -0.64, "RPBE": -0.07}}, "rise_from_the_clean_face_eV": {"rev-vdW-DF2": 0.49, "r²SCAN+rVV10": 0.44, "optB88-vdW": 0.47, "RPBE": 0.94, "range": "0.50 eV, 85% of their mean size (0.05 eV without RPBE)", "signs": "agree"}, "in_rev-vdW-DF2": {"bonded": "Si to 2 Nb and 2 Si; H to 1 Nb (×2)", "bonded_on_the_clean_face": "Si to 2 Nb and 2 Si; H to 1 Nb (×2)", "bonds_to_the_slab_Å": {"Si5–Si(s)": [2.48, 2.57], "Si5–Nb(s)": [2.62, 2.69], "H6–Nb(s)": [1.89], "H7–Nb(s)": [1.86]}, "own_bonds_Å": {"C1–H2": 1.1, "C1–H3": 1.1, "C1–H4": 1.1, "C1–Si5": 1.9, "Si5–H6": 1.75, "Si5–H7": 1.71}, "bader_charge_e": -0.48, "bader_charges_e": {"C1": -0.67, "H2": 0.01, "H3": 0.02, "H4": 0.01, "Si5": 1.24, "H6": -0.55, "H7": -0.54}, "work_function_eV": {"the_layer_alone": 3.46, "with_it": 3.37}, "wavenumbers_cm-1": "128 129 206 221 245 274 553 584 661 743 756 1012 1149 1209 1395 1406 1479 1548 2940 3020 3032", "to_the_nearest_spectators_Å": ["H7–H(l) 1.83", "H6–H(l) 1.98", "H4–H(l) 2.07"], "structure_Å": "C1 0.00 0.00 2.17; H2 -0.71 0.80 2.45; H3 -0.32 -0.94 2.63; H4 0.99 0.25 2.57; Si5 0.12 -0.17 0.28; H6 0.83 -1.76 0.47; H7 -1.47 -0.77 0.15; Nb(s) -1.62 -0.70 -1.70; Nb(s) 1.35 -1.82 -1.35; Si(s) -0.69 1.98 -0.85; Si(s) 2.22 0.69 -0.73; H(l) -2.42 -1.19 1.66; H(l) 0.81 -3.50 1.41; H(l) 1.58 2.21 2.25"}, "notes_on_the_results": {"doubts": ["SiH2CH3*, with the layer, moves an atom of the slab by about 0.81 Å, so it doesn't simply lie on the face as that was cut."]}, "run_times": ["a search for a fragment's layers with the learned potential PET-MAD (195 atoms): 8,173 s on 16 vCPUs (AMD EPYC).", "anneals by molecular dynamics, and relaxations with a learned potential, and not DFT (141 atoms): 118 s on one shared H100.", "relaxations with a learned potential, and not DFT, 2 runs (141 to 148 atoms): 2 s each on one shared H100.", "rev-vdW-DF2 relaxation of a slab in our DFT code, 10 runs (141 to 148 atoms): 140 to 935 s each on 16 vCPUs (AMD EPYC, Intel Xeon).", "rev-vdW-DF2 single point on a slab in our DFT code, with a search for lower electronic states, 3 runs (141 to 148 atoms): 25 to 584 s each on 16 vCPUs (AMD EPYC, Intel Xeon).", "a search for a fragment's poses with the learned potential PET-MAD (94 atoms): 184 s on 16 vCPUs (AMD EPYC).", "a search for a fragment's poses among spectators with the learned potential PET-MAD (148 atoms): 1,436 s on 16 vCPUs (Intel Xeon).", "r²SCAN+rVV10 single point on a slab in our DFT code, with a search for lower electronic states, 2 runs (141 to 148 atoms): 173 to 207 s each on 16 vCPUs (AMD EPYC).", "optB88-vdW single point on a slab in our DFT code, with a search for lower electronic states, 2 runs (141 to 148 atoms): 76 to 147 s each on 16 vCPUs (AMD EPYC, Intel Xeon).", "RPBE single point on a slab in our DFT code, with a search for lower electronic states, 2 runs (141 to 148 atoms): 33 to 77 s each on 16 vCPUs (AMD EPYC).", "rev-vdW-DF2 force constants of an adsorbate by finite differences in our DFT code, 2 runs (148 atoms): 584 to 978 s each on 16 vCPUs (Intel Xeon)."]}